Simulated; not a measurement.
{"formula": "Bi2Mo3O12", "space_group": "P2_1/c", "property": "relaxed structure and ground state", "method": {"name": "PBEsol", "program": "VASP 6.6.1", "in_general": "The crystal is relaxed with density functional theory in VASP, a plane-wave PAW code, using PBEsol, a GGA functional, with spin. DFT starts from a learned potential's guess (PET-MAD or PET-OMat) where that lies near the starting structure, and from the starting structure too where the guess goes far. A few collinear magnetic orders are tried wherever a moment survives, and the relaxation keeps the starting symmetry unless such an order lowers it. All this is at 0 K, for perfectly ordered crystals, without zero-point energy, spin–orbit coupling, a Hubbard U or long-range dispersion forces. VASP gives the energies, forces and stresses, and our own optimiser moves the atoms and the cell, with the stress corrected for the finite cutoff.", "caveats": ["Spin–orbit coupling, which is left out, may narrow this gap. In our tests on 266 insulators with bismuth, pooled over methods from PBE and r²SCAN to hybrids and G₀W₀, it took 0.45 eV off the gap in the median, and up to 1.7."]}, "structure": {"cell": {"a": 7.697, "b": 11.35, "c": 11.887, "beta": 114.57}, "sites": [["Bi", "4e", 0.0903, 0.1288, 0.4216], ["Bi", "4e", 0.2625, 0.6306, 0.7594], ["Mo", "4e", 0.0461, 0.6132, 0.4194], ["Mo", "4e", 0.2587, 0.1325, 0.7988], ["Mo", "4e", 0.4234, 0.652, 0.1056], ["O", "4e", 0.0428, 0.209, 0.7987], ["O", "4e", 0.0616, 0.0524, 0.2396], ["O", "4e", 0.1252, 0.2114, 0.0764], ["O", "4e", 0.1369, 0.5469, 0.5772], ["O", "4e", 0.1535, 0.0586, 0.6559], ["O", "4e", 0.222, 0.6953, 0.1481], ["O", "4e", 0.2353, 0.7058, 0.4338], ["O", "4e", 0.297, 0.56, 0.9759], ["O", "4e", 0.3009, 0.0266, 0.9087], ["O", "4e", 0.3738, 0.2104, 0.4283], ["O", "4e", 0.4565, 0.0496, 0.2819], ["O", "4e", 0.4876, 0.185, 0.7959]], "relaxed_in": "PBEsol", "starting_structure": "a calculated one from the Materials Project", "before_relaxation": {"space_group": "P2_1/c", "cell": {"a": 7.695, "b": 11.408, "c": 11.848, "beta": 114.31}, "sites": [["Bi", "4e", 0.093, 0.1293, 0.4224], ["Bi", "4e", 0.2611, 0.6328, 0.7582], ["Mo", "4e", 0.0477, 0.6154, 0.4189], ["Mo", "4e", 0.2594, 0.1318, 0.7952], ["Mo", "4e", 0.4239, 0.6484, 0.1069], ["O", "4e", 0.0471, 0.2075, 0.8012], ["O", "4e", 0.059, 0.0517, 0.2384], ["O", "4e", 0.1244, 0.2119, 0.0769], ["O", "4e", 0.1421, 0.5485, 0.5752], ["O", "4e", 0.1526, 0.0575, 0.6535], ["O", "4e", 0.22, 0.6961, 0.1464], ["O", "4e", 0.2328, 0.7074, 0.4279], ["O", "4e", 0.297, 0.5578, 0.9777], ["O", "4e", 0.3105, 0.0272, 0.9056], ["O", "4e", 0.3785, 0.2068, 0.4307], ["O", "4e", 0.4579, 0.0479, 0.2802], ["O", "4e", 0.4831, 0.1889, 0.7897]]}}, "values": {"volume_Å3_per_atom": 13.89, "density_g_per_cm3": 6.31, "formation_energy_eV_per_atom": -1.825, "band_gap_eV": 2.43, "least_direct_gap_eV": 2.46, "magnetic_order": "none"}, "notes_on_the_results": {"notes": ["Relaxed Bi₂Mo₃O₁₂: space group P2_1/c, 68 atoms in the primitive cell, 13.89 Å³ per atom, 6.31 g/cm³", "Neighbours: Bi1 and Bi2 have 8 O at 2.19 to 2.85 Å. Mo1, Mo2 and Mo3 have 5 O (4 at 1.70 to 1.89 and 1 at 2.14 to 2.31 Å) [more O from 2.53 Å]. O1 and O6 have 1 Mo at 1.87 to 1.88 Å and 2 Bi at 2.28 to 2.33 Å. O2 has 1 Mo at 1.85 Å and 2 Bi at 2.26 and 2.54 Å. O3 and O11 have 1 Mo at 1.72 to 1.74 Å and 1 Bi at 2.48 to 2.52 Å (Mo–O–Bi 129 to 138°). O4, O10 and O12 have 2 Mo (1 at 1.87 to 1.89 and 1 at 2.14 to 2.31 Å) and 1 Bi at 2.19 to 2.36 Å. O5 and O8 have 1 Mo at 1.76 to 1.78 Å and 2 Bi at 2.59 to 2.74 Å. O7 has 1 Mo at 1.75 Å and 1 Bi at 2.85 Å (Mo–O–Bi 129°). O9 has 1 Mo at 1.70 Å. The shortest Mo–Mo distance is 3.31 Å, Bi–Mo 3.57 Å and Bi–Bi 3.82 Å.", "DFT ends in this structure from the starting structure. From a learned potential's guess it ends with 60 of the 68 atoms over 0.15 Å from their places here, by up to 0.60 Å for O, in a cell that is strained by up to 6%. That is 10 meV higher for all 68 atoms together, though on another k-mesh.", "Formation energy: −1.825 eV per atom, from rhombohedral Bi (space group R-3m), bcc Mo (space group Im-3m) and O₂ molecules.", "Magnetism: no moments survive from a start with parallel spins.", "Band gap (PBEsol): 2.43 eV, indirect, from a point near k = (0.17, 0, 0.33) to Γ. At their nearest, the two edges' k-points lie 0.29 Å⁻¹ apart. The least direct gap is 2.46 eV, at a point near k = (0.09, 0, 0.29). Spin–orbit coupling, which is left out, may narrow this gap. In our tests on 266 insulators with bismuth, pooled over methods from PBE and r²SCAN to hybrids and G₀W₀, it took 0.45 eV off the gap in the median, and up to 1.7. Here k is in the reciprocal axes of the conventional cell."]}, "run_times": {"this_calculation": ["The learned potential PET-MAD, first guess at the structure, which DFT may not use (68 atoms): 33 s on 4 vCPUs (AMD EPYC).", "VASP, PBEsol single point, 4 runs (68 atoms): from 10 min (6 k-points, spin-polarised, light settings) to 38 min (24 k-points) on 32 vCPUs, summing to 87 min.", "The learned potential PET-OMat, finite-difference Hessian to precondition DFT's relaxation, 3 runs (68 atoms): 22 to 30 s each on 4 vCPUs (AMD EPYC), summing to 76 s.", "VASP, PBEsol relaxation, 3 runs (68 atoms): from 25 min (6 k-points, 4 steps) to 28 min (4 k-points, 5 steps) on 32 vCPUs (AMD EPYC), summing to 79 min.", "VASP, PBEsol single point with band energies (68 atoms, 12 k-points, bands at 113 k-points): 2.4 h on 32 vCPUs (AMD EPYC).", "Together these used 164 vCPU-hours."]}}